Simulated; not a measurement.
{"formula": "Bi2MnTe4", "space_group": "R-3m", "property": "altermagnetism and spin splitting", "method": {"name": "r²SCAN+rVV10", "program": "dft", "known_error": "Its classing of a given order agreed with a second analysis for all 137 antiferromagnets in our tests, so it is as sure as the calculated order and structure."}, "notes": ["The values leave out spin–orbit coupling.", "The remaining notes are on the crystal's structure and ground state.", "Without spin–orbit coupling, the gap in r²SCAN+rVV10 of a compound of Pb, Bi or Po can be far wider than the real one, as it is in PbTe and Bi₂Te₃.", "With spin–orbit coupling a gap in r²SCAN+rVV10 is usually too narrow, so it needn't be nearer the real one than the gap without.", "r²SCAN+rVV10 can choose the wrong magnetic order, or give one to a crystal that really has none."], "values": {"is_altermagnet": false, "largest_spin_moment_within_a_sphere_μB": 4.47}, "measured": ["Measured: ordered moment 4.04 μB (for Mn, 10 K, neutron powder diffraction)."], "structure": {"cell": {"a": 4.311, "c": 41.716}, "sites": [["Bi", "6c", 0, 0, 0.4217], ["Mn", "3a", 0, 0, 0], ["Te", "6c", 0, 0, 0.1299], ["Te", "6c", 0, 0, 0.2963]], "relaxed_in": "r²SCAN+rVV10", "starting_structure": "a measured one from the Crystallography Open Database"}, "ground_state": {"method": "r²SCAN+rVV10", "program": "dft", "energy_above_hull_meV_per_atom": 14, "magnetic_order": "antiferromagnetic"}, "notes_on_the_results": {"notes": ["In the calculated order, spins are parallel out to 12.93 Å, and opposed in all of the Mn–Mn pairs at 14.13 Å and in all at 14.77 Å. The real crystal's pattern can be another.", "It isn't an altermagnet, since a translation takes one spin's atoms to the other's, which makes the two spins' bands the same at every k-point. None of the orders that were searched is one."]}}